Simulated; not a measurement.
{"step": "CH2NH* → CH2* + NH*", "face": "Mo(321)", "about": "Part of a network of reactions for the thermal atomic layer deposition of Mo on itself. The slab was cut from the crystal at rev-vdW-DF2's lattice (a = 3.149 Å), and is 8.2 Å thick, with its lowest 45% of atoms held. It has narrow (110) terraces, between close-packed steps. In rev-vdW-DF2's tests of this slab with Cl, CO and an adatom, a finer k-mesh than the energies' moved an energy of adsorption by up to 0.02 eV (0.9%), a wider cell (where the site was the same) by 0.010 eV (0.5%), and more held layers by 0.007 eV (0.4%), where the percentages are of those energies' mean size.", "method": "Plane-wave PAW DFT in our DFT code. rev-vdW-DF2 made the structures and vibrations, from starts that learned potentials proposed, and r²SCAN+rVV10, optB88-vdW and RPBE are single points on those structures. optB88-vdW is close kin to rev-vdW-DF2, so their agreement shows little, and RPBE has no dispersion, so it binds large fragments too weakly. A star marks what is adsorbed. Each fragment is alone in its cell on a clean face, where a film that grows is crowded and rough. Energies are electronic, with no zero-point energy unless they say so. The slab is Mo66, with its lowest 30 atoms held, in a cell of 1.11 nm² by 22.5 Å, with a dipole correction. Its k-mesh is 2×2 shifted for structures and 3×3 for energies, which are extrapolated from a Gaussian smearing of 0.2 eV. Each energy had a search for lower electronic states. rev-vdW-DF2's also tested for a magnet, and the other methods have spin only where it found one. Wavenumbers are with the slab held still, so by the reduced mass the stretch of a bond to one of its atoms is too low, by up to about half where that atom is much the lighter. Reactants and products are each at their lowest found, and apart, from runs that aren't among those timed here. Free molecules and solids were relaxed in rev-vdW-DF2 too, in cells and meshes of their own, and each method has one cutoff for them and the slab. Atoms count as bonded within 1.22 times the sum of their covalent radii plus 0.1 Å, and hollows of different stacking aren't told apart.", "search": "The learned potential PET-MAD began 18 scans and 40 guesses with the bonds half made, and refined the lowest, which it also tried at 24 other places. Another learned potential climbed from 32 copies of the lowest tops. DFT tried 1 of the lowest paths, and a lower one may exist. Moves between sites and conformers are taken to be faster than the step. One calculator jumped between all these structures, which is the likely cause of any warning on its trajectory's energy.", "known_errors": ["Against 15 barriers of small molecules on Ru, Rh, Ir and NiAl, derived from measurements (three are those of functionals that match molecular beams, one of them RPBE), the mean absolute error was 0.41 eV (46% of the mean size) in rev-vdW-DF2, 0.50 (55%) in r²SCAN+rVV10, 0.35 (39%) in optB88-vdW and 0.16 (18%) in RPBE. On average rev-vdW-DF2 put the 7 from the gas 0.56 eV (77%) too low, the 5 splittings on the surface 0.29 eV (31%) too low and the 3 recombinations 0.28 eV (22%) too high. In rev-vdW-DF2, 29 differences between them of over 0.2 eV (0.87 on average) were 58% off, and 86% had the right sign. So rev-vdW-DF2 missed our pass mark (0.2 eV and 25%, with differences under 50% off and 85% right in sign). RPBE met it. Trends between faces are barely tested. No measured case had a halogen, a precursor or a large ligand, or was on Mo or a silicide.", "A random 162 steps were searched again on PET-MAD alone, about three times as hard and from another seed. In rev-vdW-DF2 its top was over 0.1 eV lower (about 14% of a typical barrier) in 24, and that much higher in 11. Only 10 of the lower ones were converged saddles that lead to the products, and those were at most 0.5 eV lower.", "As a test of the program alone, VASP made r²SCAN+rVV10 single points on the same structures for 1099 steps of smaller fragments without spin. Its barriers differed from our DFT code's by a mean 0.004 eV (0.6% of their mean size), and by at most 0.03."], "outcome": "The top is a saddle that was converged on DFT's forces, with a negative curvature along its mode. DFT relaxations from its two sides gave the structures before and after it. Those could stop at 0.05 eV/Å, so either may be a shelf and no true minimum.", "top_above_the_reactants_eV": {"rev-vdW-DF2": 0.63, "r²SCAN+rVV10": 0.68, "optB88-vdW": 0.66, "RPBE": 0.83, "range": "0.20 eV, 29% of their mean size (0.05 eV without RPBE)"}, "top_above_the_free_molecule_eV": {"rev-vdW-DF2": -2.05, "r²SCAN+rVV10": -2.28, "optB88-vdW": -1.92, "RPBE": -1.02, "range": "1.26 eV, 69% of their mean size (0.36 eV without RPBE)", "signs": "agree"}, "reaction_energy_eV": {"rev-vdW-DF2": -0.76, "r²SCAN+rVV10": -0.91, "optB88-vdW": -0.76, "RPBE": -0.75, "range": "0.16 eV, 20% of their mean size (0.15 eV without RPBE)", "signs": "agree"}, "rates": {"about": "By transition-state theory, at kT/h over the highest in free energy of the top and the two sides, with no tunnelling, diffusion or count of equivalent paths. Where two fragments meet, a constant is per site, and is to be multiplied by both coverages. The adsorbate's atoms vibrate harmonically on a rigid slab, with imaginary modes and those under 50 cm⁻¹ raised to that, which understates the entropy of what is loosely bound.", "°C": [200, 300, 400], "forward": {"rev-vdW-DF2_zero_point_change_to_the_top_eV": -0.09, "rev-vdW-DF2_prefactor_over_the_top_at_300_°C_per_s": "9.0e+12", "log10_rate_constant_per_s": {"rev-vdW-DF2": [7.1, 8.2, 9.0], "r²SCAN+rVV10": [6.6, 7.7, 8.6], "optB88-vdW": [6.8, 8.0, 8.8], "RPBE": [5.0, 6.4, 7.5], "range": [2.1, 1.8, 1.5], "range_without_RPBE": [0.5, 0.5, 0.4]}}, "backward": {"rev-vdW-DF2_zero_point_change_to_the_top_eV": 0.04, "rev-vdW-DF2_prefactor_over_the_top_at_300_°C_per_s": "3.6e+12", "log10_rate_constant_per_s": {"rev-vdW-DF2": [-2.7, 0.0, 1.8], "r²SCAN+rVV10": [-4.8, -1.8, 0.4], "optB88-vdW": [-2.9, -0.2, 1.7], "RPBE": [-4.7, -1.7, 0.4], "range": [2.1, 1.8, 1.4], "range_without_RPBE": [2.1, 1.8, 1.4]}}, "from_the_gas": {"about": "Of an ideal gas that is trapped at every collision, and then either leaves or takes this step, on 15 sites a nm².", "collisions_per_site_and_s_at_10_Pa": [15000.0, 14000.0, 13000.0], "log10_chance_per_collision": {"rev-vdW-DF2": [0.0, 0.0, 0.0], "r²SCAN+rVV10": [0.0, 0.0, 0.0], "optB88-vdW": [0.0, 0.0, 0.0], "RPBE": [0.0, 0.0, 0.0], "range": [0.0, 0.0, 0.0], "range_without_RPBE": [0.0, 0.0, 0.0]}}}, "in_rev-vdW-DF2": {"apart": {"CH2NH*": "C to 3 Mo; H to 1 Mo; N to 2 Mo", "CH2*": "C to 3 Mo; H to 1 Mo", "NH*": "N to 3 Mo"}, "along_the_path": {"before": {"eV_against_the_top_on_the_structures_mesh": -0.36, "parting_C1–N4_Å": 1.5, "bonded": "C to 3 Mo; H to 1 Mo; N to 2 Mo"}, "top": {"eV_against_the_top_on_the_structures_mesh": 0.0, "parting_C1–N4_Å": 1.88, "bonded": "C to 3 Mo; H to 1 Mo; N to 3 Mo"}, "after": {"eV_against_the_top_on_the_structures_mesh": -0.66, "parting_C1–N4_Å": 2.58, "bonded": "C to 3 Mo; N to 3 Mo"}}, "at_the_top": {"bonds_to_the_slab_Å": {"C1–Mo(s)": [2.25, 2.31, 2.33], "H3–Mo(s)": [2.17], "N4–Mo(s)": [2.1, 2.12, 2.43]}, "own_bonds_Å": {"C1–H2": 1.12, "C1–H3": 1.13, "N4–H5": 1.03}, "bader_charge_e": -1.21, "bader_charges_e": {"C1": -0.49, "H2": 0.03, "H3": 0.02, "N4": -1.14, "H5": 0.36}, "work_function_eV": {"clean": 4.45, "with_it": 4.14}, "d_band_centre_of_the_bonded_atoms_when_clean_eV": -0.19, "largest_move_of_a_slab_atom_Å": 0.14, "wavenumbers_cm-1": "494i 234 300 346 398 437 476 547 876 930 998 1259 2684 2809 3312", "structure_Å": "C1 0.00 0.00 0.61; H2 -0.41 0.73 1.35; H3 0.84 -0.55 1.13; N4 -1.28 -1.35 0.90; H5 -1.28 -1.19 1.91; Mo(s) -1.03 -0.59 -1.40; Mo(s) -0.06 1.84 -0.69; Mo(s) 1.88 -0.10 -0.72; Mo(s) -0.98 -3.25 0.01; Mo(s) -3.19 -1.38 0.04"}}, "notes": ["No barrier was sought between the gas and its adsorbed state."], "run_times": ["a search for a fragment's poses with the learned potential PET-MAD (71 atoms): 92 s on 16 vCPUs (AMD EPYC).", "a search for a step's saddles with the learned potential PET-MAD (71 atoms): 499 s on 16 vCPUs (Intel Xeon).", "rev-vdW-DF2 search for a saddle and its ends in our DFT code, with the learned potential PET-MAD choosing the steps (71 atoms): 300 s on 16 vCPUs (AMD EPYC).", "rev-vdW-DF2 relaxation of a slab in our DFT code (66 atoms): 29 s on 16 vCPUs (AMD EPYC).", "rev-vdW-DF2 single point on a slab in our DFT code, with a search for lower electronic states, 3 runs (66 to 71 atoms): 15 to 314 s each on 16 vCPUs (AMD EPYC).", "r²SCAN+rVV10 single point on a slab in our DFT code, with a search for lower electronic states, 2 runs (66 to 71 atoms): 109 to 129 s each on 16 vCPUs (AMD EPYC).", "optB88-vdW single point on a slab in our DFT code, with a search for lower electronic states, 2 runs (66 to 71 atoms): 31 to 133 s each on 16 vCPUs (AMD EPYC, Intel Xeon).", "RPBE single point on a slab in our DFT code, with a search for lower electronic states, 2 runs (66 to 71 atoms): 29 to 114 s each on 16 vCPUs (AMD EPYC, Intel Xeon).", "searches for saddles and their ends with a learned potential, and not DFT (71 atoms): 13 s on one shared H100.", "rev-vdW-DF2 force constants of an adsorbate by finite differences in our DFT code (71 atoms): 1,503 s on 16 vCPUs (Intel Xeon)."]}